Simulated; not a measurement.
{"material": "amorphous SiO₂/largely crystalline HfO₂ with an oxide layer of 75% Ac and 25% Pb", "family": "dipole layers between amorphous silica and largely crystalline hafnia", "design": {"dopant": "Pb", "codopant": "Ac", "share": 75}, "added_cations_1e14_per_cm2": {"Ac": 5.44, "Pb": 1.81}, "method": "Learned potentials made this structure. NEP89 quenched the two films, and PET-MAD relaxed them, and then, with every mass set to 25 u, melted the middle of the stack at 5000 K, held it at 3200 K for 4.5 ps, cooled it to 1400 K in 9 ps and then to 100 K, and relaxed it. r²SCAN at 500 eV (PAW, Γ point, dipole correction) then relaxed it for up to 12 steps, towards 0.12 eV/Å. Atoms tagged 0 stayed where the potentials put them, and those tagged 2 moved as one body. The undoped stacks' and crystalline oxides' values were calculated beforehand in the DFT code, with the same PAW files. A threshold shift is the vacuum step of a blank, which is the same stack with a layer of HfO₂, less this stack's.", "check_against_measurements": "This method missed its check: for six elements, differences between mean shifts were 0.32 V off, where 0.25 was allowed and predicting no change gives 0.44. That supports a large change's direction, and not its size. The other quantities are unchecked. No measured shift was compared for Ac. No measured shift was compared for Pb.", "limits": "There is no silicon channel, gate metal or fixed charge, and the layer was put at the interface by hand. The potentials have no explicit long-range electrostatics. PET-MAD's energies favour large dipoles more than r²SCAN's do, so it probably exaggerates differences between layers. The slab's free faces can set its gap. The melt's height is fixed by an assumed volume for each oxide, which the added thickness mostly repeats.", "note": "This is one small glass. Its step scatters from glass to glass by 0.6 to 1.2 V, depending on the layer, so only the mean of many is a prediction. A state's shares are as the DFT code divides it among the atoms, and another division would give other shares.", "zero_of_the_shifts": "The blank only adds HfO₂ to HfO₂, which should shift nothing, yet its vacuum step lies 0.26 ± 0.05 V from that of the stack with no layer, for an unknown cause. So the zero of these shifts is unsure by about that much, and those from the blank were mostly more negative than the measured ones.", "threshold_shift_of_all_cells_V": {"mean": -0.815, "standard_error": 0.072, "cells": 127, "mean_from_the_stack_with_no_layer": -0.549}, "r2SCAN": {"vacuum_step_hafnia_less_silica_eV": -0.76, "slab_gap_eV": 3.857, "highest_filled_state_shares": {"Si": 0.0, "O": 0.88, "Hf": 0.0, "Pb": 0.0, "Ac": 0.12}, "lowest_empty_state_shares": {"Si": 0.01, "O": 0.44, "Hf": 0.35, "Pb": 0.12, "Ac": 0.08}, "threshold_shift_V": -0.092, "largest_force_left_eV_per_angstrom": 0.036, "dopants": {"Ac": {"effective_coordination_number": 5.75, "oxygen_bond_angstrom": 2.535, "share_of_its_oxygens_on_Si": 0.5, "share_of_its_oxygens_on_Hf": 0.54}, "Pb": {"effective_coordination_number": 3.06, "oxygen_bond_angstrom": 2.303, "share_of_its_oxygens_on_Si": 0.5, "share_of_its_oxygens_on_Hf": 0.67}}, "Si_O_Si_bridges": 40, "oxygens_on_one_Si": 15, "O_O_bonds": 0}, "structure_from_the_learned_potentials": {"cell_angstrom": [10.5, 10.5, 30.0], "elements": "Si O Si O O O O O O Si O O O O Si Si O Si O Si O O O O Si O Si Si O O Si O O Si Si Si O O O Si O Si O O O Si Si Si Si O O O O O O O O O O O Si Si O O Si O O Si O O O O O O O Hf Hf O O Hf O O O Hf O O Hf O Hf O O Hf O Hf O O Hf Hf O O Hf O O Hf O O O O Hf Hf Hf O O O O O Hf O Hf O O O O O O O O Hf Hf O O O Hf Hf Hf O O O O O O Hf Hf O O O O O O Pb Ac Ac Ac O O O Pb Ac O Ac O O Ac", "tags": "0001010000110101000111100111100111110110010100100001100100011101111000111121211111212121212121111122121121212222111221222221121112212212122212221111111111111111111", "positions_angstrom": [[9.522, 5.212, 6.556], [1.116, 10.161, 7.767], [8.882, 2.516, 6.549], [2.129, 9.464, 12.404], [2.77, 6.05, 5.724], [8.089, 3.784, 12.592], [8.828, 3.955, 5.772], [6.67, 3.954, 9.122], [2.35, 8.626, 5.842], [1.227, 9.735, 6.177], [10.003, 5.691, 12.342], [10.33, 6.567, 18.789], [7.623, 1.512, 6.282], [4.584, 8.313, 10.234], [9.323, 7.994, 6.496], [3.338, 4.517, 9.334], [2.025, 3.406, 5.461], [4.542, 7.228, 9.007], [2.175, 1.933, 7.512], [2.691, 0.253, 11.62], [8.559, 0.907, 10.881], [0.104, 1.269, 9.198], [2.278, 1.633, 12.384], [5.944, 7.46, 8.188], [6.15, 8.318, 6.808], [4.327, 0.033, 11.728], [9.482, 4.26, 11.831], [0.26, 8.426, 9.185], [2.479, 0.471, 9.968], [8.635, 5.38, 7.924], [1.447, 2.0, 6.055], [6.716, 9.691, 11.295], [6.124, 2.527, 11.138], [7.768, 0.142, 12.096], [4.082, 4.28, 18.435], [1.513, 2.917, 13.06], [1.71, 0.561, 5.334], [4.177, 3.127, 9.553], [5.179, 8.255, 12.839], [3.375, 7.465, 6.292], [9.518, 6.581, 5.714], [6.728, 2.859, 12.62], [7.717, 8.217, 6.388], [4.407, 5.758, 9.624], [3.365, 7.484, 7.917], [2.111, 4.739, 6.437], [8.705, 9.469, 14.772], [8.258, 4.146, 8.899], [6.875, 0.624, 7.448], [3.033, 4.495, 7.733], [9.944, 7.774, 8.002], [7.153, 1.313, 13.089], [0.987, 2.607, 14.592], [5.924, 9.937, 6.9], [8.842, 2.826, 8.147], [9.849, 9.453, 9.962], [4.935, 7.755, 5.837], [0.576, 4.932, 6.936], [10.242, 9.147, 5.808], [2.138, 4.74, 10.33], [9.236, 0.399, 9.483], [5.728, 2.717, 9.565], [5.98, 1.523, 8.441], [1.384, 7.703, 9.925], [5.188, 9.159, 11.493], [9.072, 4.294, 10.269], [8.595, 9.678, 13.121], [1.67, 0.915, 8.664], [10.326, 1.927, 6.177], [8.086, 10.448, 8.294], [0.153, 3.177, 12.172], [10.079, 9.95, 15.409], [7.201, 3.614, 19.869], [7.257, 1.628, 18.301], [1.37, 4.649, 24.662], [10.373, 2.171, 20.582], [8.375, 6.094, 23.132], [8.139, 5.116, 17.869], [2.975, 5.312, 19.116], [8.616, 10.279, 19.213], [4.356, 8.783, 20.211], [10.407, 9.189, 19.39], [6.618, 2.258, 22.656], [9.909, 7.563, 20.52], [1.364, 2.205, 24.599], [6.588, 7.532, 18.763], [3.119, 3.501, 24.238], [4.83, 1.053, 21.092], [6.62, 3.508, 24.242], [1.651, 3.238, 20.114], [4.873, 9.899, 24.658], [3.092, 1.86, 20.484], [10.117, 7.501, 22.641], [3.234, 7.037, 20.41], [8.451, 2.832, 16.165], [9.761, 3.944, 19.882], [6.796, 8.211, 16.765], [6.382, 8.357, 20.62], [6.623, 10.228, 22.845], [8.376, 9.906, 24.656], [6.515, 1.786, 20.288], [3.123, 4.972, 22.846], [3.063, 0.783, 18.769], [6.953, 5.515, 19.348], [10.12, 10.227, 22.834], [3.436, 3.734, 17.025], [3.118, 2.251, 22.65], [8.422, 9.126, 17.606], [4.873, 0.842, 23.136], [10.123, 8.755, 24.224], [1.371, 0.839, 23.123], [10.112, 2.255, 22.644], [8.363, 8.908, 20.77], [3.971, 1.123, 15.477], [8.435, 1.222, 20.933], [8.371, 2.213, 24.608], [4.873, 6.09, 23.135], [4.461, 3.069, 19.469], [3.124, 8.753, 24.228], [6.633, 7.506, 22.65], [3.127, 7.499, 22.646], [3.125, 10.224, 22.838], [4.867, 4.651, 24.666], [1.299, 6.392, 20.954], [0.332, 3.909, 17.424], [1.373, 7.458, 24.594], [5.394, 5.103, 18.056], [0.865, 4.885, 19.107], [8.661, 3.192, 18.151], [8.383, 7.462, 24.606], [6.622, 4.979, 22.852], [1.372, 0.882, 21.048], [8.371, 0.846, 23.13], [1.372, 6.085, 23.128], [3.661, 9.457, 18.329], [4.866, 2.208, 24.612], [2.493, 7.9, 18.727], [4.878, 7.459, 24.604], [8.372, 4.656, 24.663], [10.122, 4.972, 22.842], [5.101, 6.352, 20.888], [6.628, 8.756, 24.234], [10.118, 3.502, 24.234], [1.374, 9.899, 24.649], [6.564, 10.213, 19.725], [8.469, 7.852, 15.143], [5.137, 9.286, 16.973], [2.321, 9.635, 16.696], [8.235, 6.347, 20.856], [9.892, 4.243, 15.32], [0.313, 8.339, 17.164], [3.532, 9.176, 14.534], [1.959, 1.669, 16.617], [2.462, 4.236, 13.22], [5.882, 6.904, 15.434], [7.227, 9.956, 15.374], [7.096, 6.916, 13.54], [1.762, 6.421, 11.968], [9.904, 1.435, 18.745], [6.252, 1.561, 15.913], [5.789, 3.464, 13.788], [2.81, 6.901, 14.378], [4.073, 5.036, 14.949]]}, "structure_after_r2SCAN": {"cell_angstrom": [10.5, 10.5, 30.0], "elements": "Si O Si O O O O O O Si O O O O Si Si O Si O Si O O O O Si O Si Si O O Si O O Si Si Si O O O Si O Si O O O Si Si Si Si O O O O O O O O O O O Si Si O O Si O O Si O O O O O O O Hf Hf O O Hf O O O Hf O O Hf O Hf O O Hf O Hf O O Hf Hf O O Hf O O Hf O O O O Hf Hf Hf O O O O O Hf O Hf O O O O O O O O Hf Hf O O O Hf Hf Hf O O O O O O Hf Hf O O O O O O Pb Ac Ac Ac O O O Pb Ac O Ac O O Ac", "tags": "0001010000110101000111100111100111110110010100100001100100011101111000111121211111212121212121111122121121212222111221222221121112212212122212221111111111111111111", "positions_angstrom": [[9.522, 5.212, 6.556], [1.116, 10.161, 7.767], [8.882, 2.516, 6.549], [2.068, 9.252, 12.197], [2.77, 6.05, 5.724], [8.002, 3.566, 12.546], [8.828, 3.955, 5.772], [6.67, 3.954, 9.122], [2.35, 8.626, 5.842], [1.227, 9.735, 6.177], [9.792, 5.523, 12.468], [10.105, 5.868, 18.296], [7.623, 1.512, 6.282], [4.525, 8.368, 10.138], [9.323, 7.994, 6.496], [3.327, 4.512, 9.327], [2.025, 3.406, 5.461], [4.542, 7.228, 9.007], [2.175, 1.933, 7.512], [2.659, 0.081, 11.531], [8.573, 0.902, 10.837], [0.118, 1.282, 9.191], [2.13, 1.442, 12.212], [5.944, 7.46, 8.188], [6.15, 8.318, 6.808], [4.293, -0.085, 11.767], [9.371, 4.126, 11.813], [0.27, 8.385, 9.199], [2.542, 0.374, 9.877], [8.635, 5.38, 7.924], [1.447, 2.0, 6.055], [6.694, 9.7, 11.044], [6.082, 2.402, 11.069], [7.756, 0.026, 11.95], [3.837, 3.557, 18.015], [1.359, 2.704, 12.879], [1.71, 0.561, 5.334], [4.176, 3.133, 9.521], [5.348, 8.112, 12.635], [3.375, 7.465, 6.292], [9.518, 6.581, 5.714], [6.649, 2.642, 12.562], [7.717, 8.217, 6.388], [4.386, 5.763, 9.635], [3.365, 7.484, 7.917], [2.111, 4.739, 6.437], [8.566, 9.156, 14.531], [8.258, 4.146, 8.899], [6.875, 0.624, 7.448], [3.033, 4.495, 7.733], [9.944, 7.774, 8.002], [7.076, 1.1, 12.992], [0.689, 2.324, 14.315], [5.924, 9.937, 6.9], [8.842, 2.826, 8.147], [9.881, 9.451, 9.944], [4.935, 7.755, 5.837], [0.576, 4.932, 6.936], [10.242, 9.147, 5.808], [2.088, 4.658, 10.27], [9.261, 0.391, 9.459], [5.714, 2.714, 9.531], [5.98, 1.523, 8.441], [1.362, 7.582, 9.891], [5.219, 9.12, 11.39], [9.01, 4.361, 10.268], [8.569, 9.505, 12.901], [1.67, 0.915, 8.664], [10.326, 1.927, 6.177], [8.086, 10.448, 8.294], [0.073, 3.062, 11.921], [9.9, 9.657, 15.253], [6.969, 2.918, 19.377], [7.071, 0.925, 17.849], [1.125, 3.913, 24.163], [10.163, 1.482, 20.112], [8.13, 5.358, 22.633], [7.914, 4.442, 17.417], [2.757, 4.592, 18.714], [8.446, 9.586, 18.763], [4.123, 8.078, 19.764], [10.23, 8.496, 18.953], [6.373, 1.522, 22.157], [9.678, 6.866, 20.008], [1.118, 1.47, 24.101], [6.346, 6.845, 18.278], [2.874, 2.766, 23.74], [4.594, 0.318, 20.608], [6.375, 2.772, 23.744], [1.427, 2.553, 19.708], [4.628, 9.164, 24.16], [2.867, 1.164, 20.007], [9.872, 6.765, 22.142], [3.012, 6.338, 19.922], [8.217, 2.277, 15.749], [9.533, 3.268, 19.488], [6.604, 7.708, 16.348], [6.156, 7.668, 20.122], [6.378, 9.492, 22.347], [8.131, 9.17, 24.158], [6.278, 1.08, 19.8], [2.878, 4.236, 22.348], [2.814, 0.134, 18.318], [6.703, 4.826, 18.86], [9.875, 9.492, 22.336], [3.144, 2.996, 16.664], [2.873, 1.515, 22.152], [8.283, 8.374, 17.219], [4.628, 0.107, 22.638], [9.878, 8.019, 23.726], [1.126, 0.104, 22.625], [9.867, 1.519, 22.146], [8.136, 8.205, 20.298], [3.661, 0.563, 15.082], [8.212, 0.519, 20.46], [8.126, 1.477, 24.109], [4.628, 5.355, 22.636], [4.282, 2.391, 19.07], [2.88, 8.018, 23.73], [6.388, 6.77, 22.151], [2.882, 6.764, 22.147], [2.88, 9.488, 22.339], [4.622, 3.916, 24.168], [1.052, 5.684, 20.471], [0.082, 3.204, 17.068], [1.128, 6.722, 24.095], [5.117, 4.407, 17.54], [0.64, 4.203, 18.713], [8.445, 2.505, 17.73], [8.138, 6.726, 24.108], [6.377, 4.243, 22.354], [1.143, 0.167, 20.571], [8.126, 0.111, 22.631], [1.127, 5.35, 22.629], [3.385, 8.797, 17.893], [4.621, 1.473, 24.114], [2.302, 7.147, 18.222], [4.633, 6.723, 24.106], [8.127, 3.921, 24.165], [9.877, 4.237, 22.344], [4.866, 5.617, 20.393], [6.383, 8.02, 23.736], [9.874, 2.766, 23.736], [1.129, 9.164, 24.15], [6.359, 9.514, 19.238], [8.434, 7.502, 14.699], [4.892, 8.692, 16.589], [2.084, 9.005, 16.329], [7.976, 5.646, 20.352], [9.585, 3.864, 15.1], [0.142, 7.602, 16.607], [3.518, 8.793, 14.273], [1.493, 0.988, 16.202], [2.331, 3.976, 13.096], [5.864, 6.392, 15.017], [7.05, 9.523, 15.108], [7.093, 6.538, 13.111], [1.575, 6.227, 11.988], [9.711, 0.761, 18.285], [5.913, 1.145, 15.547], [5.662, 3.165, 13.706], [2.565, 6.554, 14.282], [3.932, 4.661, 14.861]]}, "run_times": ["melt and quench of 2 cells with the learned potential PET-MAD, 64 runs (163 atoms): 2,033 to 6,212 s each on 4 vCPUs (AMD EPYC, Intel Xeon).", "r²SCAN relaxation, 128 runs (163 atoms): 341 to 1,994 s each on 16 vCPUs (AMD EPYC, Intel Xeon).", "HSE06 single point, 4 runs (163 atoms): 802 to 1,280 s each on 16 vCPUs (AMD EPYC, Intel Xeon)."]}